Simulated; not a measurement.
{"guest": "S", "face": "Ir(111)", "about": "S in place of Ir, from the face inwards. That bears on whether it gathers at the face of a growing film of Ir, or is buried in it. The face was cut from the crystal with a = 3.86 Å.", "method": "Plane-wave PAW DFT in VASP 6.6.1, with its usual datasets at 450 eV. rev-vdW-DF2 made the structures, from the proposals of the learned potential PET-MAD. RPBE, BEEF-vdW and r²SCAN+rVV10 are single points on those, with all lengths scaled to each one's own lattice. The face is an ideal one, in a small cell with no other defect, and energies are electronic unless they say otherwise. The slab is Ir54, 11.1 Å thick with its lowest 18 atoms held, in a cell of 0.58 nm² by 24.6 Å. Its k-mesh is 3×3 for structures and 4×4 shifted for energies, which are extrapolated from a Gaussian smearing of 0.2 eV, and have a dipole correction. The slab's runs have no spin, and each state was tested for a magnet from one start in rev-vdW-DF2. Against rev-vdW-DF2's, lengths are +0.7% in RPBE, +0.6% in BEEF-vdW, -0.4% in r²SCAN+rVV10. The guest is counted from H2S less H2, in the gas, and the atom that it replaces from solid Ir.", "search": "One Ir atom was replaced in each of 3 of its planes. At each site, PET-MAD relaxed 32 starts up to 1.5 Å off the site, and DFT the lowest one or two that stayed within 2.4 Å of it and left the other atoms on theirs. Any structure in which whole planes of the film had slid was set aside, even if lower, since these values are for the unfaulted film. The guest may be lower between the atoms, on top of the face, or where a neighbour has filled the site, none of which is sought here, and nor is any barrier.", "known_errors": ["Our check against measurements, mostly quoted ones, had only lone atoms in pure metals, with no halogen and only two on a lattice site. It added the interstitials' zero-point energies. For the deepest H's energy against the enthalpy of solution in the bulk, in 14 cases (H), rev-vdW-DF2 was off by a mean 0.11 eV (24% of their mean size), and by 21% in the changes between them, which met our mark. The first figure is 42% in RPBE, 52% in BEEF-vdW and 23% in r²SCAN+rVV10. For the face's state against the deepest, beside the enthalpy of segregation, in 15 cases (C, S, Si and H), rev-vdW-DF2 was off by a mean 0.29 eV (23% of their mean size), and by 56% in the changes between them, which missed our mark. The first figure is 25% in RPBE, 25% in BEEF-vdW and 30% in r²SCAN+rVV10. Those on a lattice site were off by 0.70 eV (50%) and 0.75 eV (79%), against measurements that we had marked beforehand as weak.", "In random samples, the differences between a case's states and tops moved by a mean 0.01 eV (1% of their mean size) and at most 0.10 eV, in 174 cases, with two more k-points each way in rev-vdW-DF2. Lone atoms' formation energies then moved by a mean 0.01 eV (1% of their mean size) and at most 0.14 eV, in 171 cases. The Bader charges' grid wasn't tested.", "Our DFT code, a second code with its own datasets, differed on the energies between states and tops by a mean 0.02 eV (1% of their mean size) and at most 0.14 eV, in 122 cases, and in r²SCAN+rVV10 by a mean 0.02 eV (1% of their mean size) and at most 0.15 eV, in 122 cases. It didn't repeat the formation energies.", "On lattice sites, a larger slab moved those differences in rev-vdW-DF2 by a mean 0.11 eV (13% of their mean size) and at most 0.53 eV, in 18 cases, and the formation energies by a mean 0.09 eV (5% of their mean size) and at most 0.59 eV, in 20 cases.", "Between the atoms, a larger slab moved those differences in rev-vdW-DF2 by a mean 0.08 eV (4% of their mean size) and at most 0.37 eV, in 9 cases, and the formation energies by a mean 0.05 eV (4% of their mean size) and at most 0.20 eV, in 9 cases.", "With three times the starts, on the same potential, 1 of 119 states and 1 of 15 tops were new or over 0.05 eV lower."], "sites": [{"site_under_the_outermost_atoms_Å": 0.0, "the_guest_lies": "beside or over the vacancy, rather than in it", "formation_energy_eV": {"rev-vdW-DF2": -0.31, "RPBE": 0.11, "BEEF-vdW": -0.19, "r²SCAN+rVV10": -0.26, "range": "0.42 eV, 193% of their mean size", "signs": "differ"}, "energy_over_that_at_4.4_Å_eV": {"rev-vdW-DF2": -2.62, "RPBE": -2.73, "BEEF-vdW": -2.68, "r²SCAN+rVV10": -2.9, "range": "0.28 eV, 10% of their mean size", "signs": "agree"}, "in_rev-vdW-DF2": {"move_off_the_site_Å": 1.9, "height_over_the_clean_face's_outermost_atoms_Å": 1.39, "nearest_neighbours_Å": {"Ir": [2.24, 2.24]}, "bader_charge_e": -0.17, "largest_move_of_a_film_atom_Å": 0.09, "it_and_its_neighbours_Å": "S 0.00 0.00 1.39; Ir 1.65 -0.71 0.05; Ir 0.21 1.78 0.05"}}, {"site_under_the_outermost_atoms_Å": 2.2, "the_guest_lies": "in the site", "formation_energy_eV": {"rev-vdW-DF2": 1.72, "RPBE": 2.23, "BEEF-vdW": 1.91, "r²SCAN+rVV10": 1.97, "range": "0.51 eV, 26% of their mean size", "signs": "agree"}, "energy_over_that_at_4.4_Å_eV": {"rev-vdW-DF2": -0.59, "RPBE": -0.61, "BEEF-vdW": -0.57, "r²SCAN+rVV10": -0.67, "range": "0.10 eV, 16% of their mean size", "signs": "agree"}, "in_rev-vdW-DF2": {"move_off_the_site_Å": 0.71, "height_over_the_clean_face's_outermost_atoms_Å": -1.47, "nearest_neighbours_Å": {"Ir": [2.29, 2.29, 2.29]}, "bader_charge_e": -0.04, "largest_move_of_a_film_atom_Å": 0.13, "it_and_its_neighbours_Å": "S 0.00 0.00 -1.47; Ir -1.46 -0.84 0.08; Ir 1.45 -0.84 0.08; Ir 0.00 1.68 0.08"}}, {"site_under_the_outermost_atoms_Å": 4.4, "the_guest_lies": "in the site", "formation_energy_eV": {"rev-vdW-DF2": 2.31, "RPBE": 2.84, "BEEF-vdW": 2.49, "r²SCAN+rVV10": 2.64, "range": "0.53 eV, 21% of their mean size", "signs": "agree"}, "in_rev-vdW-DF2": {"move_off_the_site_Å": 0.56, "height_over_the_clean_face's_outermost_atoms_Å": -4.45, "nearest_neighbours_Å": {"Ir": [2.32, 2.33, 2.4, 2.69, 2.71, 2.79, 2.82]}, "bader_charge_e": -0.13, "largest_move_of_a_film_atom_Å": 0.07, "it_and_its_neighbours_Å": "S 0.00 0.00 -4.45; Ir 2.30 -0.29 -4.38; Ir 0.89 2.15 -4.38; Ir 0.84 0.50 -6.64; Ir 0.87 -1.06 -2.13; Ir -0.50 1.31 -2.13; Ir 0.87 -2.65 -4.40; Ir -1.88 2.10 -4.40"}}], "run_times": ["rev-vdW-DF2 single points on a crystal at several volumes in VASP (1 atoms): 359 s on 16 vCPUs (AMD EPYC).", "RPBE single points on a crystal at several volumes in VASP (1 atoms): 35 s on 16 vCPUs (AMD EPYC).", "BEEF-vdW single points on a crystal at several volumes in VASP (1 atoms): 226 s on 16 vCPUs (Intel Xeon).", "r²SCAN+rVV10 single points on a crystal at several volumes in VASP (1 atoms): 80 s on 16 vCPUs (AMD EPYC).", "a search with the learned potential PET-MAD, 4 runs (54 atoms): 48 to 53 s each on 16 vCPUs (AMD EPYC, Intel Xeon).", "rev-vdW-DF2 relaxation of a slab in VASP, with the learned potential PET-MAD choosing the steps, 8 runs (54 atoms): 711 to 1,963 s each on 16 vCPUs (AMD EPYC, Intel Xeon).", "rev-vdW-DF2 single point on a slab in VASP, with Bader's charges by critic2, 6 runs (54 atoms): 335 to 440 s each on 16 vCPUs (AMD EPYC, Intel Xeon).", "RPBE, BEEF-vdW and r²SCAN+rVV10 single points on a slab in VASP, 4 runs (54 atoms): 1,351 to 3,181 s each on 16 vCPUs (AMD EPYC).", "rev-vdW-DF2 test for spin in VASP, 4 runs (54 atoms): 1,099 to 1,550 s each on 16 vCPUs (AMD EPYC, Intel Xeon).", "rev-vdW-DF2 relaxation of a molecule, and its single points in four functionals, in VASP, 2 runs (2 to 3 atoms): 132 to 206 s each on 16 vCPUs (AMD EPYC)."]}